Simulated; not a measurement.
{"material": "amorphous SiO₂/largely crystalline HfO₂ with an oxide layer of 50% La and 50% Ra", "family": "dipole layers between amorphous silica and largely crystalline hafnia", "design": {"dopant": "La", "codopant": "Ra", "share": 50}, "added_cations_1e14_per_cm2": {"La": 3.63, "Ra": 3.63}, "method": "Learned potentials made this structure. NEP89 quenched the two films, and PET-MAD relaxed them, and then, with every mass set to 25 u, melted the middle of the stack at 5000 K, held it at 3200 K for 4.5 ps, cooled it to 1400 K in 9 ps and then to 100 K, and relaxed it. r²SCAN at 500 eV (PAW, Γ point, dipole correction) then relaxed it for up to 12 steps, towards 0.12 eV/Å. Atoms tagged 0 stayed where the potentials put them, and those tagged 2 moved as one body. The undoped stacks' and crystalline oxides' values were calculated beforehand in the DFT code, with the same PAW files. A threshold shift is the vacuum step of a blank, which is the same stack with a layer of HfO₂, less this stack's.", "check_against_measurements": "This method missed its check: for six elements, differences between mean shifts were 0.32 V off, where 0.25 was allowed and predicting no change gives 0.44. That supports a large change's direction, and not its size. The other quantities are unchecked. No measured shift was compared for Ra.", "limits": "There is no silicon channel, gate metal or fixed charge, and the layer was put at the interface by hand. The potentials have no explicit long-range electrostatics. PET-MAD's energies favour large dipoles more than r²SCAN's do, so it probably exaggerates differences between layers. The slab's free faces can set its gap. The melt's height is fixed by an assumed volume for each oxide, which the added thickness mostly repeats.", "note": "This is one small glass. Its step scatters from glass to glass by 0.6 to 1.2 V, depending on the layer, so only the mean of many is a prediction. A state's shares are as the DFT code divides it among the atoms, and another division would give other shares.", "zero_of_the_shifts": "The blank only adds HfO₂ to HfO₂, which should shift nothing, yet its vacuum step lies 0.26 ± 0.05 V from that of the stack with no layer, for an unknown cause. So the zero of these shifts is unsure by about that much, and those from the blank were mostly more negative than the measured ones.", "threshold_shift_of_all_cells_V": {"mean": -1.103, "standard_error": 0.084, "cells": 127, "mean_from_the_stack_with_no_layer": -0.842}, "r2SCAN": {"vacuum_step_hafnia_less_silica_eV": -0.722, "slab_gap_eV": 3.946, "highest_filled_state_shares": {"O": 0.94, "Si": 0.0, "Hf": 0.03, "La": 0.02, "Ra": 0.02}, "lowest_empty_state_shares": {"O": 0.5, "Si": 0.01, "Hf": 0.37, "La": 0.05, "Ra": 0.08}, "threshold_shift_V": -0.849, "largest_force_left_eV_per_angstrom": 0.097, "dopants": {"La": {"effective_coordination_number": 4.28, "oxygen_bond_angstrom": 2.368, "share_of_its_oxygens_on_Si": 0.36, "share_of_its_oxygens_on_Hf": 0.57}, "Ra": {"effective_coordination_number": 7.15, "oxygen_bond_angstrom": 2.826, "share_of_its_oxygens_on_Si": 0.07, "share_of_its_oxygens_on_Hf": 0.89}}, "Si_O_Si_bridges": 45, "oxygens_on_one_Si": 6, "O_O_bonds": 0}, "structure_from_the_learned_potentials": {"cell_angstrom": [10.5, 10.5, 30.0], "elements": "O Si Si O O Si Si O O Si O O O O O O Si Si O O O O O Si O O O O O Si O O Si Si Si O O O O O Si O Si O O Si O Si O O O O O O Si Si Si O Si O Si O O O O O Si Si Si O O O O O O O Hf O O Hf Hf O Hf O Hf O O Hf O O O Hf O O Hf O Hf O O Hf O O O O Hf O O O Hf Hf O O O Hf O Hf O Hf O O O Hf O Hf O Hf O O O Hf O O Hf O O Hf O Hf O O O Hf O O La Ra Ra O O O O O O La O La O O La Ra Ra O", "tags": "011101101001001000001100111100000101100011010011010001100011010011011000122121121211212112122221111211222212211222212111211221121211122122112122111111111111111111", "positions_angstrom": [[3.617, 1.126, 7.485], [2.214, 4.079, 12.8], [7.273, 1.605, 10.877], [8.79, 2.165, 10.684], [2.63, 7.328, 5.659], [7.67, 6.715, 11.249], [2.813, 1.452, 11.526], [6.095, 4.151, 5.896], [8.196, 8.059, 10.479], [1.507, 3.139, 6.281], [9.418, 0.23, 6.113], [1.718, 8.736, 9.842], [2.141, 4.634, 6.042], [0.182, 6.115, 6.105], [6.222, 2.636, 10.167], [10.441, 2.784, 5.949], [6.279, 2.517, 6.086], [1.749, 6.162, 6.435], [7.219, 9.412, 6.964], [8.988, 1.961, 8.035], [1.838, 0.131, 11.683], [2.897, 5.354, 11.98], [2.459, 2.173, 5.385], [8.832, 9.543, 7.065], [5.445, 1.944, 14.701], [4.632, 8.209, 11.368], [8.706, 5.487, 10.977], [10.009, 9.699, 11.04], [9.32, 8.074, 6.669], [2.61, 7.685, 8.754], [4.846, 8.746, 6.426], [6.202, 2.205, 7.685], [6.778, 5.261, 6.886], [8.668, 9.541, 10.059], [9.443, 6.507, 7.041], [1.588, 7.608, 12.763], [5.458, 9.997, 13.775], [1.699, 2.822, 7.876], [9.465, 6.393, 8.672], [7.808, 2.2, 5.634], [1.458, 6.194, 12.064], [6.211, 6.329, 10.624], [3.26, 8.761, 6.202], [0.696, 6.114, 10.639], [5.09, 1.649, 5.369], [9.194, 1.832, 6.411], [0.512, 1.085, 9.636], [0.964, 10.126, 10.364], [9.324, 9.931, 8.564], [10.255, 3.856, 9.484], [3.969, 6.852, 9.068], [2.619, 8.9, 7.68], [6.53, 4.688, 8.386], [7.513, 6.943, 12.849], [5.479, 1.07, 13.33], [3.077, 2.262, 8.512], [6.088, 8.315, 7.332], [6.265, 6.781, 6.841], [9.927, 5.403, 9.894], [4.124, 1.332, 12.426], [3.602, 1.123, 5.855], [3.121, 1.54, 9.95], [8.343, 5.433, 6.542], [1.749, 6.509, 8.042], [7.438, 0.065, 10.333], [0.814, 4.979, 13.062], [5.746, 3.326, 8.763], [9.83, 2.255, 9.422], [5.165, 7.465, 10.065], [5.972, 8.356, 8.964], [3.092, 10.142, 5.352], [4.138, 3.494, 8.613], [9.413, 10.284, 16.82], [0.275, 7.895, 22.625], [0.324, 9.646, 24.579], [4.46, 9.685, 20.54], [1.69, 9.645, 23.105], [3.733, 4.845, 16.456], [10.043, 7.516, 14.85], [6.938, 2.638, 23.123], [0.176, 7.906, 20.452], [5.527, 0.893, 22.635], [2.312, 3.448, 15.93], [4.085, 2.052, 19.914], [9.53, 4.389, 24.215], [1.475, 7.776, 18.914], [8.382, 9.642, 24.645], [7.958, 5.728, 19.228], [8.252, 3.562, 16.184], [8.05, 4.388, 22.836], [1.317, 2.72, 20.904], [6.938, 6.139, 23.123], [3.125, 9.643, 24.639], [8.384, 6.142, 24.645], [1.689, 2.644, 23.102], [4.48, 7.706, 18.911], [5.764, 7.104, 17.063], [3.282, 2.355, 17.303], [0.605, 4.489, 16.091], [6.942, 9.64, 23.118], [1.947, 2.772, 11.903], [2.218, 0.14, 18.4], [5.568, 2.638, 24.595], [5.523, 4.388, 22.637], [1.688, 6.145, 23.104], [2.804, 7.895, 22.821], [9.432, 9.13, 19.482], [8.053, 7.89, 22.831], [9.528, 7.891, 24.215], [5.895, 8.115, 20.457], [6.231, 5.248, 18.187], [5.524, 7.884, 22.636], [8.383, 2.638, 24.648], [9.53, 0.891, 24.214], [5.569, 6.136, 24.596], [0.784, 0.412, 16.798], [0.273, 4.393, 22.623], [5.693, 0.943, 20.447], [1.552, 9.444, 20.96], [9.081, 5.783, 17.544], [0.326, 2.644, 24.58], [0.425, 4.596, 20.482], [6.89, 2.404, 20.981], [4.272, 4.392, 24.217], [5.568, 9.64, 24.586], [2.852, 9.106, 19.508], [9.535, 6.245, 20.458], [2.807, 0.892, 22.819], [0.332, 2.049, 18.078], [4.272, 7.891, 24.217], [6.63, 6.232, 20.901], [4.347, 7.792, 15.844], [2.253, 2.256, 19.059], [2.803, 4.397, 22.821], [0.324, 6.142, 24.581], [8.003, 9.499, 17.999], [0.278, 0.898, 22.623], [4.273, 0.891, 24.215], [6.484, 6.012, 15.49], [6.966, 9.705, 21.014], [8.055, 0.89, 22.828], [9.742, 3.811, 17.385], [3.126, 2.643, 24.631], [3.126, 6.145, 24.636], [0.362, 9.192, 13.751], [4.528, 10.453, 16.297], [9.331, 1.205, 20.425], [3.02, 3.685, 14.102], [1.627, 4.236, 18.87], [1.634, 9.493, 15.651], [1.214, 1.729, 15.439], [6.732, 0.398, 18.66], [7.194, 7.698, 18.842], [5.803, 3.815, 16.2], [1.594, 6.142, 21.008], [5.285, 7.729, 13.512], [6.79, 8.754, 16.575], [6.775, 1.487, 12.414], [8.774, 5.786, 14.784], [4.297, 4.836, 20.23], [1.845, 6.902, 16.448], [9.182, 3.93, 19.418]]}, "structure_after_r2SCAN": {"cell_angstrom": [10.5, 10.5, 30.0], "elements": "O Si Si O O Si Si O O Si O O O O O O Si Si O O O O O Si O O O O O Si O O Si Si Si O O O O O Si O Si O O Si O Si O O O O O O Si Si Si O Si O Si O O O O O Si Si Si O O O O O O O Hf O O Hf Hf O Hf O Hf O O Hf O O O Hf O O Hf O Hf O O Hf O O O O Hf O O O Hf Hf O O O Hf O Hf O Hf O O O Hf O Hf O Hf O O O Hf O O Hf O O Hf O Hf O O O Hf O O La Ra Ra O O O O O O La O La O O La Ra Ra O", "tags": "011101101001001000001100111100000101100011010011010001100011010011011000122121121211212112122221111211222212211222212111211221121211122122112122111111111111111111", "positions_angstrom": [[3.617, 1.126, 7.485], [2.225, 4.088, 12.707], [7.298, 1.616, 10.861], [8.818, 2.164, 10.68], [2.63, 7.328, 5.659], [7.66, 6.712, 11.214], [2.835, 1.452, 11.489], [6.095, 4.151, 5.896], [8.208, 8.057, 10.451], [1.507, 3.139, 6.281], [9.418, 0.23, 6.113], [1.716, 8.735, 9.83], [2.141, 4.634, 6.042], [0.182, 6.115, 6.105], [6.243, 2.643, 10.154], [10.441, 2.784, 5.949], [6.279, 2.517, 6.086], [1.749, 6.162, 6.435], [7.219, 9.412, 6.964], [8.988, 1.961, 8.035], [1.848, 0.143, 11.661], [2.897, 5.389, 11.924], [2.459, 2.173, 5.385], [8.832, 9.543, 7.065], [5.438, 2.034, 14.616], [4.619, 8.198, 11.35], [8.699, 5.481, 10.959], [10.019, 9.711, 11.015], [9.32, 8.074, 6.669], [2.61, 7.685, 8.754], [4.846, 8.746, 6.426], [6.202, 2.205, 7.685], [6.778, 5.261, 6.886], [8.672, 9.54, 10.05], [9.443, 6.507, 7.041], [1.498, 7.61, 12.742], [5.486, 10.077, 13.728], [1.699, 2.822, 7.876], [9.465, 6.393, 8.672], [7.808, 2.2, 5.634], [1.441, 6.203, 12.034], [6.22, 6.317, 10.563], [3.26, 8.761, 6.202], [0.698, 6.124, 10.594], [5.09, 1.649, 5.369], [9.194, 1.832, 6.411], [0.522, 1.084, 9.607], [0.981, 10.131, 10.347], [9.324, 9.931, 8.564], [10.256, 3.861, 9.456], [3.969, 6.852, 9.068], [2.619, 8.9, 7.68], [6.53, 4.688, 8.386], [7.488, 6.961, 12.796], [5.503, 1.131, 13.285], [3.077, 2.262, 8.512], [6.088, 8.315, 7.332], [6.265, 6.781, 6.841], [9.926, 5.401, 9.889], [4.166, 1.374, 12.35], [3.602, 1.123, 5.855], [3.14, 1.488, 9.91], [8.343, 5.433, 6.542], [1.749, 6.509, 8.042], [7.45, 0.07, 10.328], [0.807, 4.944, 12.968], [5.746, 3.326, 8.763], [9.846, 2.26, 9.414], [5.162, 7.46, 10.062], [5.972, 8.356, 8.964], [3.092, 10.142, 5.352], [4.138, 3.494, 8.613], [9.252, 10.388, 16.579], [0.134, 8.031, 22.429], [0.182, 9.782, 24.384], [4.323, 9.805, 20.366], [1.548, 9.78, 22.909], [3.571, 5.028, 16.29], [9.879, 7.594, 14.774], [6.797, 2.773, 22.927], [0.038, 8.055, 20.246], [5.386, 1.028, 22.439], [2.156, 3.626, 15.797], [3.935, 2.146, 19.722], [9.389, 4.524, 24.019], [1.335, 7.94, 18.742], [8.241, 9.778, 24.449], [7.812, 5.816, 19.079], [8.109, 3.61, 16.099], [7.908, 4.523, 22.64], [1.228, 2.87, 20.722], [6.797, 6.274, 22.927], [2.984, 9.778, 24.443], [8.243, 6.278, 24.449], [1.548, 2.779, 22.906], [4.339, 7.823, 18.735], [5.599, 7.192, 16.95], [3.152, 2.514, 17.121], [0.419, 4.648, 15.94], [6.8, 9.775, 22.922], [1.971, 2.789, 11.791], [2.1, 0.27, 18.183], [5.427, 2.774, 24.399], [5.381, 4.523, 22.441], [1.547, 6.28, 22.908], [2.663, 8.031, 22.625], [9.29, 9.253, 19.264], [7.912, 8.025, 22.635], [9.387, 8.026, 24.019], [5.765, 8.239, 20.266], [6.066, 5.342, 18.058], [5.383, 8.019, 22.44], [8.242, 2.773, 24.452], [9.389, 1.027, 24.018], [5.428, 6.272, 24.4], [0.609, 0.552, 16.612], [0.132, 4.529, 22.427], [5.543, 1.065, 20.252], [1.413, 9.596, 20.772], [8.893, 5.866, 17.37], [0.184, 2.78, 24.384], [0.309, 4.728, 20.285], [6.714, 2.543, 20.777], [4.13, 4.528, 24.021], [5.426, 9.776, 24.39], [2.708, 9.256, 19.324], [9.421, 6.386, 20.239], [2.665, 1.028, 22.623], [0.155, 2.116, 17.974], [4.13, 8.027, 24.021], [6.509, 6.359, 20.735], [4.225, 7.926, 15.718], [2.105, 2.359, 18.874], [2.661, 4.532, 22.625], [0.183, 6.278, 24.385], [7.859, 9.598, 17.775], [0.136, 1.033, 22.427], [4.132, 1.026, 24.019], [6.315, 6.089, 15.356], [6.832, 9.83, 20.823], [7.914, 1.026, 22.632], [9.615, 3.889, 17.258], [2.985, 2.779, 24.436], [2.984, 6.281, 24.44], [0.18, 9.251, 13.651], [4.43, 10.596, 16.235], [9.172, 1.332, 20.238], [3.013, 3.664, 14.01], [1.447, 4.334, 18.637], [1.49, 9.674, 15.462], [0.994, 1.944, 15.334], [6.555, 0.477, 18.441], [7.06, 7.803, 18.671], [5.611, 3.911, 16.087], [1.474, 6.264, 20.814], [5.269, 7.814, 13.55], [6.68, 8.791, 16.384], [6.826, 1.529, 12.4], [8.663, 5.823, 14.75], [4.173, 4.925, 20.076], [1.688, 7.064, 16.316], [9.041, 4.048, 19.278]]}, "run_times": ["melt and quench of 2 cells with the learned potential PET-MAD, 64 runs (162 atoms): 2,928 to 5,736 s each on 4 vCPUs (AMD EPYC, Intel Xeon).", "r²SCAN relaxation, 128 runs (162 atoms): 255 to 2,929 s each on 16 vCPUs (AMD EPYC, Intel Xeon).", "HSE06 single point, 4 runs (162 atoms): 498 to 577 s each on 16 vCPUs (AMD EPYC)."]}